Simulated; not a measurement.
{"formula": "Cs2LiMoF6", "space_group": "Fm-3m", "property": "electric field gradients and quadrupole couplings", "method": {"name": "r²SCAN+U (U = 2.7 eV on Mo)", "program": "dft", "known_error": "In our tests on 74 crystals, none a known magnet or with a U, 83 quadrupole couplings lay typically 10% from the measured ones, but small ones can be far off, and in four salts with nearly degenerate d orbitals Fe's Mössbauer splittings were mostly 1.6 to 3 times too large."}, "notes": ["The gradients are for atoms at rest. Vzz is the tensor's principal value of largest size.", "The gradients are those of the magnetic state, whose order, uneven filling of the orbitals or slight distortion can give a site a gradient or an asymmetry that the structure's symmetry forbids. Where it makes a site's atoms differ, the largest is given.", "The remaining notes are on the crystal's structure and ground state.", "The gap in r²SCAN+U may be too narrow, but a U on Mo or W can also open a gap in a crystal that is really a metal.", "r²SCAN+U can choose the wrong magnetic order, or give one to a crystal that really has none."], "caution": "The crystal's structure or ground state is in some doubt; see the notes after the results.", "values": {"sites": {"Cs": {"Vzz_1e21_V_per_m2": 0.0}, "Li": {"Vzz_1e21_V_per_m2": 0.0}, "Mo": {"Vzz_1e21_V_per_m2": 0.0}, "F": {"Vzz_1e21_V_per_m2": 8.73, "asymmetry": 0.0, "Vzz_axis": "along ⟨100⟩ (along its bonds to Li and Mo)"}}}, "structure": {"cell": {"a": 8.653}, "sites": [["Cs", "8c", 0.25, 0.25, 0.25], ["Li", "4a", 0, 0, 0], ["Mo", "4b", 0.5, 0.5, 0.5], ["F", "24e", 0.2588, 0, 0]], "relaxed_in": "r²SCAN+U (U = 2.7 eV on Mo)", "starting_structure": "a calculated one from the Alexandria database"}, "ground_state": {"method": "r²SCAN+U", "program": "dft", "energy_above_hull_meV_per_atom": 3, "magnetic_order": "antiferromagnetic", "kind_of_order_is_decided_in_this_method": false}, "notes_on_the_results": {"notes": ["Among the atoms of F, Vzz lies along 3 different directions.", "By Löwdin's projections, F's p orbital along the axis of Vzz holds 1.81 electrons, and the two across it 1.90 each on average. These counts move charge from anions to cations, so they compare only between sites with like neighbours, and to about 0.03 electron. In our tests an imbalance of under 0.2 electron followed the gradient poorly.", "The remaining notes are on the crystal's structure and ground state.", "The magnetic order is undecided, since the lowest states are too close to rank with confidence."]}, "run_times": {"this_property": ["r²SCAN+U single point with electric field gradients (20 atoms, 108 k-points, spin-polarised): 55 s on 4 vCPUs (Intel Xeon).", "r²SCAN+U single point (20 atoms, 108 k-points, spin-polarised): 80 s on 4 vCPUs (Intel Xeon).", "Together these used 9.0 vCPU-minutes."]}}